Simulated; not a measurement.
{"formula": "Y2MnCo3", "space_group": "P6_3/mmc", "property": "orbital make-up of the electronic states", "method": {"name": "r²SCAN, with Löwdin's projections of the states", "program": "our DFT code", "known_error": "In our tests on 61 crystals, our DFT code and VASP agreed within 0.05 eV on a centre and 1 point on a share nine times in ten, but another choice of orbitals often changes a share by 10 to 60% of itself, and typically moves a centre by 0.1 eV, or by 0.3 for an early metal's d and 0.7 for a metal's p."}, "notes": ["Our DFT code projects the states on free atoms' orbitals, made orthogonal by Löwdin's method, and our own script averages over energy, so counts and shares are approximate.", "A shell's centre is the mean energy of the middle 80% of its filled states, over all its element's atoms, and its marks are the means around their 10% and 90% points. Its count includes its share of the bonds, so a formally empty shell has one too.", "Energies are from the Fermi level, and states are counted down to −12 eV, or −17 for Y 4d. A shell may have gaps between its marks, so its centre is a mean and needn't be a level. Weight in a distant band can pull a mark far out, and the centre too.", "Densities of states are of both spins, and are converged to about 5%, except beside narrow peaks and in dips. Those at the Fermi level are averaged over about 0.1 eV, so beside a steep edge they take in its tail.", "The rest of the states lies in shells that aren't named, such as most elements' outer s, or in no orbital, as between the atoms. Most metals' empty p shells aren't projected on, so their neighbours' counts and shares take in part of that weight.", "The d shell of Y is wide enough to take in part of the neighbours' states, so its weight in the filled states and at the Fermi level can be too high.", "The remaining notes are on the crystal's structure and ground state.", "r²SCAN puts the magnetic metals Cr, Fe and Co too low in energy beside many of their compounds, so one that has been made can seem unstable, most of all where that element is among its competing phases.", "r²SCAN can give a metal moments that are too large, or that the real one lacks, and can choose the wrong order."], "structure": {"cell": {"a": 5.13, "c": 8.647}, "sites": [["Y", "4f", "1/3", "2/3", 0.0665], ["Mn", "2a", 0, 0, 0], ["Co", "6h", 0.8327, 0.6654, 0.25]], "relaxed_in": "r²SCAN", "starting_structure": "a calculated one from the Alexandria database"}, "values": {"filled_shells": {"Y 4d": {"electrons_per_atom": 2.4, "centre_eV": -2.2, "lower_mark_eV": -4.4, "upper_mark_eV": -0.5}, "Mn 3d": {"electrons_per_atom": 5.7, "centre_eV": -2.57, "lower_mark_eV": -3.9, "upper_mark_eV": -1.0}, "Co 3d": {"electrons_per_atom": 7.8, "centre_eV": -2.47, "lower_mark_eV": -3.9, "upper_mark_eV": -1.1}}, "states_at_the_fermi_level_per_eV_per_atom": 0.71, "mean_states_per_eV_per_atom_in_ranges_from_the_fermi_level": {"−1.5 to 0 eV": 1.0, "−0.3 to 0 eV": 0.54, "0 to 0.3 eV": 1.09, "0 to 1.5 eV": 1.01}, "shares_at_the_fermi_level_percent": {"Co 3d": 48, "Y 4d": 22, "Mn 3d": 15, "the rest": 15}, "states_at_the_fermi_level_per_eV_per_atom_of_its_element": {"Y 4d": 0.47, "Mn 3d": 0.64, "Co 3d": 0.68}}, "ground_state": {"method": "r²SCAN", "program": "our DFT code", "energy_above_hull_meV_per_atom": 74, "magnetic_order": "ferromagnetic"}, "notes_on_the_results": {"notes": ["Within 1.5 eV of the Fermi level the density of states, per eV and atom and averaged over about 0.1 eV, is highest (2.44) at the lower end of that range. Within 1.5 eV of the Fermi level it is lowest (0.49) at −0.25 eV."]}, "run_times": {"this_property": ["Our DFT code, r²SCAN single point with density of states (12 atoms, 256 k-points, 1,800-point k-mesh for the density of states, spin-polarised): 65 s on 16 vCPUs (Intel Xeon)."]}}